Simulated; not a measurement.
{"formula": "Ag6BiF12", "space_group": "P-1", "property": "electronic permittivity and Born charges", "method": {"name": "HSE06 perturbation theory, with the ions held, on the structure from r²SCAN, in its magnetic order", "program": "dft", "known_error": "In our tests of HSE06 on 15 magnetic insulators, beside four in which it gave no value or didn't finish, the electronic permittivity was typically 6% from the measured one, and no crystal's mean error was much over 10%, except in two compounds of Eu, whose values were 20 and 51% too high, but no tested crystal had a moment on a 4d or 5d metal."}, "notes": ["The indices and the reflectance, at normal incidence, hold well below the gap and above the vibrations, and the polarisability is by Clausius and Mossotti's relation. A single permittivity is a mean over directions, and the single index and the reflectance follow from the mean electronic permittivity. The principal indices are listed lowest first, and the birefringence is their spread.", "Tensors have x along a and y in the plane of a and b, and a Born tensor is that of the atom at its site's listed position, with a row for each direction of the field. An element's sites are numbered in the structure's order.", "The structure's stability wasn't tested in HSE06.", "The values leave out spin–orbit coupling.", "The remaining notes are on the crystal's structure and ground state.", "r²SCAN can choose the wrong magnetic order, or give one to a crystal that really has none."], "caution": "Some of these results are doubtful; see the notes after them.", "values": {"electronic_permittivity": 4.68, "refractive_index": 2.16, "principal_refractive_indices": [1.983, 2.064, 2.421], "birefringence": 0.438, "reflectance_below_the_gap": 0.135, "electronic_polarisability_Å3_per_formula_unit": 38.4, "electronic_permittivity_tensor": [[4.68, -0.41, 0.59], [-0.41, 4.3, -0.64], [0.59, -0.64, 5.07]], "born_charges_e": [{"site": "Ag1", "mean": 2.39, "tensor": [[1.61, 0.2, 0.15], [0.41, 2.82, -0.72], [-0.5, -0.39, 2.73]]}, {"site": "Ag2", "mean": 2.16, "tensor": [[2.84, 0.45, 0.25], [0.4, 2.27, -0.01], [0.2, -0.4, 1.37]]}, {"site": "Ag3", "mean": 1.29, "tensor": [[1.14, -0.07, 0.09], [0.11, 1.42, -0.09], [-0.18, -0.07, 1.31]]}, {"site": "Ag4", "mean": 2.34, "tensor": [[2.07, -0.31, -0.55], [-0.12, 3.18, 0.59], [-0.78, -0.46, 1.77]]}, {"site": "Ag5", "mean": 1.3, "tensor": [[1.11, 0.04, -0.14], [0.25, 1.61, 0.12], [-0.04, 0.17, 1.17]]}, {"site": "Ag6", "mean": 1.31, "tensor": [[1.26, 0.26, 0.01], [0.1, 1.22, -0.14], [-0.09, 0.01, 1.46]]}, {"site": "Bi", "mean": 4.46, "tensor": [[4.77, 0.2, -0.18], [0.2, 4.25, 0.06], [-0.06, -0.32, 4.36]]}, {"site": "F1", "mean": -1.29, "tensor": [[-0.44, -0.21, 0.05], [-0.65, -1.63, 0.71], [0.96, 0.93, -1.82]]}, {"site": "F2", "mean": -0.74, "tensor": [[-0.08, 0.26, -0.52], [-0.25, -0.86, 0.47], [0.3, 0.33, -1.27]]}, {"site": "F3", "mean": -1.2, "tensor": [[-1.02, 0.5, 0.51], [0.37, -1.32, -0.54], [0.29, 0.17, -1.24]]}, {"site": "F4", "mean": -1.31, "tensor": [[-1.59, 0.12, -0.37], [-0.55, -1.64, -0.1], [-0.2, -0.09, -0.7]]}, {"site": "F5", "mean": -1.07, "tensor": [[-1.41, -0.69, -0.37], [-0.38, -1.08, -0.16], [-0.19, 0, -0.7]]}, {"site": "F6", "mean": -1.43, "tensor": [[-2.34, -0.87, -0.45], [-0.84, -1.21, -0.25], [0.11, 0.19, -0.73]]}, {"site": "F7", "mean": -1.26, "tensor": [[-1.26, -0.42, 0.15], [-0.21, -1.36, 0.02], [0.04, 0.26, -1.14]]}, {"site": "F8", "mean": -1.25, "tensor": [[-1.1, 0.32, 0.37], [0.29, -1.7, -0.62], [-0.12, -0.9, -0.94]]}, {"site": "F9", "mean": -1.52, "tensor": [[-2.43, 0.38, 0.18], [0.89, -1.11, -0.15], [0.25, 0, -1.02]]}, {"site": "F10", "mean": -1.36, "tensor": [[-0.82, -0.27, 0.23], [-0.32, -1.63, 0.75], [0.05, 0.98, -1.63]]}, {"site": "F11", "mean": -1.32, "tensor": [[-1.12, 0.29, 0.32], [0.44, -1.8, -0.68], [-0.13, -1.06, -1.04]]}, {"site": "F12", "mean": -1.52, "tensor": [[-1.19, -0.15, 0.28], [-0.12, -1.43, 0.71], [0.11, 0.64, -1.92]]}]}, "structure": {"cell": {"a": 6.767, "b": 8.633, "c": 10.451, "alpha": 92.17, "beta": 90.08, "gamma": 106.97}, "sites": [["Ag", "2i", 0.0819, 0.4703, 0.3295], ["Ag", "2i", 0.0925, 0.9916, 0.838], ["Ag", "2i", 0.1887, 0.4027, 0.9823], ["Ag", "2i", 0.1938, 0.8712, 0.4791], ["Ag", "2i", 0.3554, 0.298, 0.6029], ["Ag", "2i", 0.3765, 0.7844, 0.1097], ["Bi", "2i", 0.4542, 0.2133, 0.2365], ["F", "2i", 0.0744, 0.3488, 0.5089], ["F", "2i", 0.0784, 0.5604, 0.143], ["F", "2i", 0.1107, 0.026, 0.612], ["F", "2i", 0.1237, 0.2449, 0.1677], ["F", "2i", 0.1857, 0.944, 0.1808], ["F", "2i", 0.2279, 0.7083, 0.6886], ["F", "2i", 0.2842, 0.2343, 0.8362], ["F", "2i", 0.3143, 0.7211, 0.3578], ["F", "2i", 0.3676, 0.935, 0.892], ["F", "2i", 0.4171, 0.0985, 0.4324], ["F", "2i", 0.44, 0.4305, 0.3469], ["F", "2i", 0.4648, 0.6327, 0.9321]], "relaxed_in": "r²SCAN", "starting_structure": "a calculated one from the Alexandria database"}, "ground_state": {"method": "r²SCAN", "program": "dft", "energy_above_hull_meV_per_atom": 30, "magnetic_order": "antiferromagnetic", "kind_of_order_is_decided_in_this_method": false}, "notes_on_the_results": {"notes": ["Where the gap without exact exchange is narrow or closed, as it is here, HSE06's electronic permittivity can be far off. In our test on PbS, as HSE06 relaxed it, it was 24% too low.", "The remaining notes are on the crystal's structure and ground state.", "The crystal's relaxation began in space group R-3 with 19 atoms in the primitive cell, and didn't keep that symmetry.", "Against the structure on which the magnetic orders were first compared, the lowest one's relaxation strains the crystal by up to 2.0% and shifts atoms by up to 1.49 Å.", "The ground state's band edges weren't searched for again with spin–orbit coupling, so its gap with that may be too wide.", "Without a U, the gap in r²SCAN of a compound with moments on an open d shell can be several times too narrow."]}, "run_times": {"this_property": ["HSE06 single point (76 atoms, 12 k-points, spin-polarised): 12 min on 16 vCPUs (AMD EPYC).", "HSE06 DFPT permittivity and Born charges with their ground state (76 atoms, 12 k-points, further k-points of its own for the field's response, spin-polarised): 2.6 h on 32 vCPUs (Intel Xeon).", "Together these used 87 vCPU-hours."]}}